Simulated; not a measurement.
{"material": "amorphous Nb₀.₅Ti₀.₅O₁.₃₇N₀.₅₉ on GaN", "family": "amorphous insulators on GaN and silicon carbide", "design": {"channel": "GaN", "host": "Ti", "guest": "Nb", "share": 0.5, "nitrogen": 0.3}, "what": "one periodic stack of amorphous Nb₀.₅Ti₀.₅O₁.₃₇N₀.₅₉ and GaN(0001), with two interfaces", "formula": "Ga120Nb19Ti19H18N145O57", "method": "Quenched from the melt with the learned potential PET-MAD, and partly relaxed in r²SCAN with the channel's inner planes held. The barriers use this stack's line-up, HSE06 edges for the channel, and dielectric-dependent PBE0 edges for the vibrating glass. The channel is two mirrored halves, whose backs are capped with hydrogen and face each other across a gap.", "check_against_measurements": {"summary": "Barriers for holes were compared with 18 photoemission values from three groups, mostly of simple oxides on GaN. A change of insulator within one group's values was 0.63 eV off, against 1.03 eV for predicting no change, but among the metal oxides alone it was hardly better than predicting no change. Barriers for electrons failed the same check (1.6 eV off, no better than no change), and oxynitrides, the interface's own dipole and the other properties are unchecked.", "properties": {"barrier for holes": {"bar": "missed, with an error in a change of 0.63 eV, where 0.5 was allowed and predicting no change gives 1.03", "least_change_taken_as_resolved": "0.65 eV"}}, "failed": {"barrier for electrons": "an error in a change of 1.63 eV, against a bar of 0.50 and 1.60 for predicting no change"}}, "known_limit": "Against 12 measured cases on GaN and SiC, ten of this method's conduction edges were within about 0.8 eV, as often high as low. MgO's was about 3 eV too low, and that of an oxide of Al and Ti 1.5 eV too high. So a change in the barrier for electrons between insulators was no better than predicting none.", "caveats": ["By our own rule, a cell is partly crystallised if its cations' strongest Bragg peak is over half a perfect crystal's. Glassy ones have 0.15 to 0.4 of it, and some lie between.", "The hybrid's gaps of these glasses can miss those of real films by about 2 eV either way. Silica's is 9.9 eV against a measured 8.9 (Afanas'ev and Stesmans, 2000), and MgO's barriers on GaN are 2.3 eV for holes and 0.1 for electrons, against a measured 1.2 and 2.8 (Supardan and colleagues, 2019)."], "against_photoemission": "This very pair wasn't compared. In the check's TiO₂ on GaN, the insulator's conduction edge over the channel's valence edge is 0.53 eV above one group's measured value, and the barrier for holes is 0.34 eV above one group's measured value. Nitrogen moves the valence edge, and this design may miss by another amount.", "quench_ps": 13.8, "partly_crystallised": false, "strongest_bragg_peak_of_the_cations": 0.36, "barriers_ev": {"electrons": 0.16, "holes": -0.258}, "r2scan_gap_at_one_k_point_ev": 1.663, "largest_force_left_ev_angstrom": 0.102, "structure_from_learned_potential": {"lattice_angstrom": [[9.567, 5.524, 0.0], [-9.567, 5.524, 0.0], [0.0, 0.0, 46.556]], "sites_fractional": [["Ga", 0.9931, 0.4999, 0.6018], ["Ga", 0.1642, 0.835, 0.5955], ["Ga", 0.9984, 0.0067, 0.6053], ["Ga", 0.1656, 0.338, 0.603], ["Ga", 0.3356, 0.6704, 0.6015], ["Ga", 0.3292, 0.1733, 0.6004], ["Ga", 0.4966, 0.5027, 0.6062], ["Ga", 0.6626, 0.8352, 0.6026], ["Ga", 0.5005, 0.003, 0.6007], ["Ga", 0.6613, 0.3356, 0.6029], ["Ga", 0.8251, 0.6669, 0.6028], ["Ga", 0.8298, 0.1679, 0.6004], ["N", 0.1647, 0.6672, 0.5891], ["N", 0.331, 0.004, 0.5889], ["N", 0.16, 0.1694, 0.5887], ["N", 0.3329, 0.5023, 0.5892], ["N", 0.4978, 0.836, 0.5873], ["N", 0.4979, 0.3391, 0.5885], ["N", 0.66, 0.6668, 0.5886], ["N", 0.8318, 0.0003, 0.5892], ["N", 0.6641, 0.1716, 0.5882], ["N", 0.8275, 0.5022, 0.5888], ["N", 0.9966, 0.8366, 0.5905], ["N", 0.9984, 0.336, 0.5889], ["Ga", 0.1668, 0.665, 0.546], ["Ga", 0.3349, 0.0021, 0.5458], ["Ga", 0.165, 0.167, 0.5469], ["Ga", 0.3345, 0.4998, 0.5472], ["Ga", 0.5004, 0.8333, 0.5462], ["Ga", 0.5008, 0.3357, 0.547], ["Ga", 0.6644, 0.6657, 0.5472], ["Ga", 0.833, 0.9993, 0.5471], ["Ga", 0.6666, 0.1681, 0.5464], ["Ga", 0.8318, 0.5, 0.5469], ["Ga", 0.9971, 0.8339, 0.5467], ["Ga", 0.0005, 0.3336, 0.5468], ["N", 0.0, 0.5, 0.5331], ["N", 0.1667, 0.8333, 0.5331], ["N", 0.0, 0.0, 0.5331], ["N", 0.1667, 0.3333, 0.5331], ["N", 0.3333, 0.6667, 0.5331], ["N", 0.3333, 0.1667, 0.5331], ["N", 0.5, 0.5, 0.5331], ["N", 0.6667, 0.8333, 0.5331], ["N", 0.5, 0.0, 0.5331], ["N", 0.6667, 0.3333, 0.5331], ["N", 0.8333, 0.6667, 0.5331], ["N", 0.8333, 0.1667, 0.5331], ["Ga", 0.0, 0.5, 0.4911], ["Ga", 0.1667, 0.8333, 0.4911], ["Ga", 0.0, 0.0, 0.4911], ["Ga", 0.1667, 0.3333, 0.4911], ["Ga", 0.3333, 0.6667, 0.4911], ["Ga", 0.3333, 0.1667, 0.4911], ["Ga", 0.5, 0.5, 0.4911], ["Ga", 0.6667, 0.8333, 0.4911], ["Ga", 0.5, 0.0, 0.4911], ["Ga", 0.6667, 0.3333, 0.4911], ["Ga", 0.8333, 0.6667, 0.4911], ["Ga", 0.8333, 0.1667, 0.4911], ["N", 0.1667, 0.6667, 0.4773], ["N", 0.3333, 1.0, 0.4773], ["N", 0.1667, 0.1667, 0.4773], ["N", 0.3333, 0.5, 0.4773], ["N", 0.5, 0.8333, 0.4773], ["N", 0.5, 0.3333, 0.4773], ["N", 0.6667, 0.6667, 0.4773], ["N", 0.8333, 1.0, 0.4773], ["N", 0.6667, 0.1667, 0.4773], ["N", 0.8333, 0.5, 0.4773], ["N", 0.0, 0.8333, 0.4773], ["N", 1.0, 0.3333, 0.4773], ["Ga", 0.1667, 0.6667, 0.4353], ["Ga", 0.3333, 1.0, 0.4353], ["Ga", 0.1667, 0.1667, 0.4353], ["Ga", 0.3333, 0.5, 0.4353], ["Ga", 0.5, 0.8333, 0.4353], ["Ga", 0.5, 0.3333, 0.4353], ["Ga", 0.6667, 0.6667, 0.4353], ["Ga", 0.8333, 1.0, 0.4353], ["Ga", 0.6667, 0.1667, 0.4353], ["Ga", 0.8333, 0.5, 0.4353], ["Ga", 0.0, 0.8333, 0.4353], ["Ga", 1.0, 0.3333, 0.4353], ["N", 0.0, 0.5, 0.4216], ["N", 0.1667, 0.8333, 0.4216], ["N", 0.0, 0.0, 0.4216], ["N", 0.1667, 0.3333, 0.4216], ["N", 0.3333, 0.6667, 0.4216], ["N", 0.3333, 0.1667, 0.4216], ["N", 0.5, 0.5, 0.4216], ["N", 0.6667, 0.8333, 0.4216], ["N", 0.5, 0.0, 0.4216], ["N", 0.6667, 0.3333, 0.4216], ["N", 0.8333, 0.6667, 0.4216], ["N", 0.8333, 0.1667, 0.4216], ["Ga", 0.0, 0.5, 0.3795], ["Ga", 0.1667, 0.8333, 0.3795], ["Ga", 0.0, 0.0, 0.3795], ["Ga", 0.1667, 0.3333, 0.3795], ["Ga", 0.3333, 0.6667, 0.3795], ["Ga", 0.3333, 0.1667, 0.3795], ["Ga", 0.5, 0.5, 0.3795], ["Ga", 0.6667, 0.8333, 0.3795], ["Ga", 0.5, 0.0, 0.3795], ["Ga", 0.6667, 0.3333, 0.3795], ["Ga", 0.8333, 0.6667, 0.3795], ["Ga", 0.8333, 0.1667, 0.3795], ["N", 0.1667, 0.6667, 0.3658], ["N", 0.3333, 1.0, 0.3658], ["N", 0.1667, 0.1667, 0.3658], ["N", 0.3333, 0.5, 0.3658], ["N", 0.5, 0.8333, 0.3658], ["N", 0.5, 0.3333, 0.3658], ["N", 0.6667, 0.6667, 0.3658], ["N", 0.8333, 1.0, 0.3658], ["N", 0.6667, 0.1667, 0.3658], ["N", 0.8333, 0.5, 0.3658], ["N", 0.0, 0.8333, 0.3658], ["N", 1.0, 0.3333, 0.3658], ["H", 0.3333, 1.0, 0.3439], ["H", 0.1667, 0.1667, 0.3439], ["H", 0.3333, 0.5, 0.3439], ["H", 0.5, 0.8333, 0.3439], ["H", 0.6667, 0.6667, 0.3439], ["H", 0.6667, 0.1667, 0.3439], ["H", 0.8333, 0.5, 0.3439], ["H", 0.0, 0.8333, 0.3439], ["H", 1.0, 0.3333, 0.3439], ["Ga", 0.0065, 0.502, 0.9981], ["Ga", 0.1701, 0.8349, 0.0012], ["Ga", 0.9987, 0.9971, 0.9991], ["Ga", 0.1708, 0.3349, 0.0008], ["Ga", 0.3403, 0.6705, 0.0005], ["Ga", 0.3371, 0.1693, 0.0027], ["Ga", 0.503, 0.5032, 0.9988], ["Ga", 0.6713, 0.8399, 0.9989], ["Ga", 0.5066, 0.0032, 0.0001], ["Ga", 0.6722, 0.3374, 0.0004], ["Ga", 0.8373, 0.6669, 0.9993], ["Ga", 0.8354, 0.1699, 0.9989], ["N", 0.1707, 0.6673, 0.0142], ["N", 0.3379, 0.0019, 0.0138], ["N", 0.166, 0.1644, 0.0134], ["N", 0.3369, 0.5013, 0.0139], ["N", 0.5058, 0.8375, 0.0142], ["N", 0.5039, 0.3388, 0.0145], ["N", 0.6701, 0.6708, 0.0124], ["N", 0.836, 0.0033, 0.0134], ["N", 0.6718, 0.1713, 0.0145], ["N", 0.8409, 0.5027, 0.0133], ["N", 0.002, 0.8328, 0.0137], ["N", 0.0036, 0.3348, 0.0135], ["Ga", 0.1668, 0.6659, 0.0557], ["Ga", 0.3342, 0.9998, 0.056], ["Ga", 0.1657, 0.1659, 0.0558], ["Ga", 0.3341, 0.5003, 0.0557], ["Ga", 0.5011, 0.834, 0.0558], ["Ga", 0.5012, 0.3349, 0.056], ["Ga", 0.6671, 0.6675, 0.055], ["Ga", 0.8334, 0.0005, 0.0553], ["Ga", 0.6677, 0.1674, 0.0558], ["Ga", 0.835, 0.5005, 0.0553], ["Ga", 1.0, 0.8331, 0.0556], ["Ga", 1.0, 0.3336, 0.0554], ["N", 0.0, 0.5, 0.0695], ["N", 0.1667, 0.8333, 0.0695], ["N", 0.0, 0.0, 0.0695], ["N", 0.1667, 0.3333, 0.0695], ["N", 0.3333, 0.6667, 0.0695], ["N", 0.3333, 0.1667, 0.0695], ["N", 0.5, 0.5, 0.0695], ["N", 0.6667, 0.8333, 0.0695], ["N", 0.5, 0.0, 0.0695], ["N", 0.6667, 0.3333, 0.0695], ["N", 0.8333, 0.6667, 0.0695], ["N", 0.8333, 0.1667, 0.0695], ["Ga", 0.0, 0.5, 0.1116], ["Ga", 0.1667, 0.8333, 0.1116], ["Ga", 0.0, 0.0, 0.1116], ["Ga", 0.1667, 0.3333, 0.1116], ["Ga", 0.3333, 0.6667, 0.1116], ["Ga", 0.3333, 0.1667, 0.1116], ["Ga", 0.5, 0.5, 0.1116], ["Ga", 0.6667, 0.8333, 0.1116], ["Ga", 0.5, 0.0, 0.1116], ["Ga", 0.6667, 0.3333, 0.1116], ["Ga", 0.8333, 0.6667, 0.1116], ["Ga", 0.8333, 0.1667, 0.1116], ["N", 0.1667, 0.6667, 0.1253], ["N", 0.3333, 1.0, 0.1253], ["N", 0.1667, 0.1667, 0.1253], ["N", 0.3333, 0.5, 0.1253], ["N", 0.5, 0.8333, 0.1253], ["N", 0.5, 0.3333, 0.1253], ["N", 0.6667, 0.6667, 0.1253], ["N", 0.8333, 1.0, 0.1253], ["N", 0.6667, 0.1667, 0.1253], ["N", 0.8333, 0.5, 0.1253], ["N", 0.0, 0.8333, 0.1253], ["N", 1.0, 0.3333, 0.1253], ["Ga", 0.1667, 0.6667, 0.1674], ["Ga", 0.3333, 1.0, 0.1674], ["Ga", 0.1667, 0.1667, 0.1674], ["Ga", 0.3333, 0.5, 0.1674], ["Ga", 0.5, 0.8333, 0.1674], ["Ga", 0.5, 0.3333, 0.1674], ["Ga", 0.6667, 0.6667, 0.1674], ["Ga", 0.8333, 1.0, 0.1674], ["Ga", 0.6667, 0.1667, 0.1674], ["Ga", 0.8333, 0.5, 0.1674], ["Ga", 0.0, 0.8333, 0.1674], ["Ga", 1.0, 0.3333, 0.1674], ["N", 0.0, 0.5, 0.1811], ["N", 0.1667, 0.8333, 0.1811], ["N", 0.0, 0.0, 0.1811], ["N", 0.1667, 0.3333, 0.1811], ["N", 0.3333, 0.6667, 0.1811], ["N", 0.3333, 0.1667, 0.1811], ["N", 0.5, 0.5, 0.1811], ["N", 0.6667, 0.8333, 0.1811], ["N", 0.5, 0.0, 0.1811], ["N", 0.6667, 0.3333, 0.1811], ["N", 0.8333, 0.6667, 0.1811], ["N", 0.8333, 0.1667, 0.1811], ["Ga", 0.0, 0.5, 0.2231], ["Ga", 0.1667, 0.8333, 0.2231], ["Ga", 0.0, 0.0, 0.2231], ["Ga", 0.1667, 0.3333, 0.2231], ["Ga", 0.3333, 0.6667, 0.2231], ["Ga", 0.3333, 0.1667, 0.2231], ["Ga", 0.5, 0.5, 0.2231], ["Ga", 0.6667, 0.8333, 0.2231], ["Ga", 0.5, 0.0, 0.2231], ["Ga", 0.6667, 0.3333, 0.2231], ["Ga", 0.8333, 0.6667, 0.2231], ["Ga", 0.8333, 0.1667, 0.2231], ["N", 0.1667, 0.6667, 0.2369], ["N", 0.3333, 1.0, 0.2369], ["N", 0.1667, 0.1667, 0.2369], ["N", 0.3333, 0.5, 0.2369], ["N", 0.5, 0.8333, 0.2369], ["N", 0.5, 0.3333, 0.2369], ["N", 0.6667, 0.6667, 0.2369], ["N", 0.8333, 1.0, 0.2369], ["N", 0.6667, 0.1667, 0.2369], ["N", 0.8333, 0.5, 0.2369], ["N", 0.0, 0.8333, 0.2369], ["N", 1.0, 0.3333, 0.2369], ["H", 0.3333, 1.0, 0.2588], ["H", 0.1667, 0.1667, 0.2588], ["H", 0.3333, 0.5, 0.2588], ["H", 0.5, 0.8333, 0.2588], ["H", 0.6667, 0.6667, 0.2588], ["H", 0.6667, 0.1667, 0.2588], ["H", 0.8333, 0.5, 0.2588], ["H", 0.0, 0.8333, 0.2588], ["H", 1.0, 0.3333, 0.2588], ["O", 0.6254, 0.9762, 0.691], ["O", 0.7101, 0.4115, 0.7976], ["O", 0.3233, 0.2017, 0.6389], ["Nb", 0.4733, 0.3072, 0.6629], ["N", 0.6754, 0.685, 0.9174], ["N", 0.8458, 0.3673, 0.8539], ["Ti", 0.6885, 0.4277, 0.7604], ["Nb", 0.8641, 0.8648, 0.9276], ["N", 0.3796, 0.6567, 0.7943], ["Ti", 0.9571, 0.498, 0.6773], ["O", 0.4947, 0.3657, 0.7025], ["N", 0.6504, 0.3467, 0.9604], ["Nb", 0.5238, 0.1855, 0.9412], ["Nb", 0.3421, 0.3294, 0.7294], ["N", 0.3594, 0.6901, 0.96], ["O", 0.1794, 0.3795, 0.6423], ["O", 0.1884, 0.5419, 0.858], ["Nb", 0.1984, 0.6822, 0.9436], ["Ti", 0.5596, 0.8517, 0.7856], ["Ti", 0.0292, 0.3758, 0.8461], ["N", 0.2862, 0.4417, 0.7562], ["O", 0.0934, 0.8421, 0.7415], ["O", 0.0651, 0.4063, 0.8079], ["Nb", 0.5263, 0.0635, 0.7582], ["O", 0.8155, 0.6453, 0.9594], ["Nb", 0.3659, 0.9954, 0.83], ["O", 0.2035, 0.2057, 0.9125], ["N", 0.5434, 0.0379, 0.96], ["O", 0.5971, 0.5698, 0.8085], ["O", 0.3084, 0.1119, 0.8159], ["O", 0.6355, 0.4286, 0.8535], ["Ti", 0.8914, 0.9357, 0.811], ["O", 0.487, 0.7012, 0.6912], ["Nb", 0.83, 0.5072, 0.8313], ["O", 0.1871, 0.8633, 0.8433], ["O", 0.9904, 0.8404, 0.9038], ["O", 0.3517, 0.0296, 0.9095], ["O", 0.2625, 0.1608, 0.7499], ["O", 0.814, 0.1668, 0.6396], ["O", 0.219, 0.1833, 0.6955], ["O", 0.6531, 0.2558, 0.7483], ["O", 0.9676, 0.9529, 0.9608], ["N", 0.8666, 0.0151, 0.9081], ["O", 0.9096, 0.8944, 0.848], ["O", 0.4805, 0.1206, 0.861], ["Ti", 0.3434, 0.3254, 0.9412], ["Ti", 0.9965, 0.6972, 0.7701], ["Nb", 0.3453, 0.6717, 0.8767], ["N", 0.7596, 0.778, 0.7014], ["O", 0.7945, 0.6812, 0.6413], ["N", 0.4763, 0.3196, 0.9141], ["Ti", 0.6884, 0.3194, 0.8805], ["O", 0.6274, 0.3271, 0.6428], ["Nb", 0.6579, 0.6876, 0.6635], ["O", 0.1724, 0.8166, 0.9617], ["N", 0.4921, 0.5077, 0.9567], ["O", 0.4216, 0.8582, 0.8596], ["O", 0.5119, 0.4152, 0.7558], ["O", 0.027, 0.3084, 0.9046], ["O", 0.33, 0.3813, 0.8141], ["N", 0.8461, 0.1761, 0.9577], ["Nb", 0.1994, 0.5277, 0.7797], ["Ti", 0.5111, 0.6863, 0.9359], ["O", 0.3459, 0.6793, 0.6417], ["O", 0.235, 0.7185, 0.9036], ["Ti", 0.0142, 0.3254, 0.9433], ["O", 0.7615, 0.4587, 0.9054], ["N", 0.6361, 0.8215, 0.6429], ["O", 0.9276, 0.1357, 0.6919], ["O", 0.9764, 0.6033, 0.806], ["Nb", 0.4755, 0.5591, 0.7766], ["O", 0.902, 0.6153, 0.6907], ["Ti", 0.1898, 0.1977, 0.8285], ["O", 0.2945, 0.4285, 0.7009], ["Ti", 0.4768, 0.9859, 0.8926], ["N", 0.0505, 0.2233, 0.8512], ["N", 0.0772, 0.8928, 0.6889], ["O", 0.3658, 0.992, 0.736], ["O", 0.9684, 0.5089, 0.64], ["N", 0.6049, 0.9567, 0.7478], ["O", 0.1524, 0.065, 0.8673], ["Nb", 0.276, 0.9529, 0.6994], ["N", 0.5842, 0.7156, 0.7542], ["O", 0.3768, 0.5807, 0.9086], ["O", 0.9035, 0.6597, 0.8564], ["O", 0.4073, 0.1086, 0.6812], ["N", 0.4907, 0.498, 0.6491], ["Ti", 0.6874, 0.0327, 0.9376], ["N", 0.7172, 0.9127, 0.8042], ["Nb", 0.2791, 0.5162, 0.6691], ["Ti", 0.3237, 0.1697, 0.8899], ["O", 0.1287, 0.6229, 0.7605], ["O", 0.3507, 0.1869, 0.9623], ["O", 0.0132, 0.0345, 0.6445], ["O", 0.3602, 0.3, 0.8608], ["O", 0.671, 0.8583, 0.9576], ["Ti", 0.4852, 0.8517, 0.6627], ["N", 0.8413, 0.6, 0.747], ["O", 0.4986, 0.9836, 0.6395], ["O", 0.134, 0.5348, 0.6861], ["O", 0.4725, 0.615, 0.8572], ["N", 0.9529, 0.8385, 0.7859], ["Ti", 0.6193, 0.8151, 0.7194], ["N", 0.6394, 0.1566, 0.9077], ["O", 0.8187, 0.3219, 0.6902], ["N", 0.0637, 0.1067, 0.7975], ["O", 0.3199, 0.8284, 0.6844], ["N", 0.0417, 0.5014, 0.9568], ["N", 0.4677, 0.9773, 0.7963], ["Nb", 0.7821, 0.1472, 0.6778], ["Ti", 0.0261, 0.8468, 0.8645], ["Nb", 0.6711, 0.523, 0.9339], ["O", 0.9785, 0.0028, 0.7309], ["Nb", 0.487, 0.4712, 0.8411], ["O", 0.1756, 0.3265, 0.9599], ["Ti", 0.914, 0.7497, 0.7139], ["Nb", 0.0767, 0.004, 0.7624], ["O", 0.5309, 0.8688, 0.911], ["Ti", 0.0335, 0.1517, 0.8899], ["Nb", 0.0465, 0.0476, 0.6844]]}, "structure_after_r2scan": {"lattice_angstrom": [[9.567, 5.524, 0.0], [-9.567, 5.524, 0.0], [0.0, 0.0, 46.556]], "sites_fractional": [["Ga", 0.9922, 0.4973, 0.6023], ["Ga", 0.1639, 0.8334, 0.5965], ["Ga", 0.9977, 0.0044, 0.6056], ["Ga", 0.1652, 0.3362, 0.6035], ["Ga", 0.3349, 0.6677, 0.602], ["Ga", 0.3282, 0.1709, 0.6011], ["Ga", 0.4957, 0.4993, 0.6065], ["Ga", 0.6617, 0.8329, 0.6035], ["Ga", 0.4998, 0.0004, 0.6014], ["Ga", 0.6605, 0.3325, 0.6037], ["Ga", 0.8249, 0.6651, 0.6032], ["Ga", 0.8297, 0.1657, 0.6013], ["N", 0.1637, 0.6653, 0.5894], ["N", 0.3308, 0.0022, 0.589], ["N", 0.1597, 0.1678, 0.5889], ["N", 0.3324, 0.5003, 0.5892], ["N", 0.4971, 0.8338, 0.5876], ["N", 0.4975, 0.3361, 0.5887], ["N", 0.6597, 0.665, 0.5889], ["N", 0.8312, 0.9984, 0.5894], ["N", 0.6639, 0.1692, 0.5886], ["N", 0.8268, 0.4999, 0.5891], ["N", 0.9962, 0.8348, 0.5904], ["N", 0.9978, 0.3338, 0.5891], ["Ga", 0.1667, 0.6649, 0.5464], ["Ga", 0.3348, 0.002, 0.5462], ["Ga", 0.1649, 0.167, 0.5472], ["Ga", 0.3344, 0.4995, 0.5475], ["Ga", 0.5004, 0.8331, 0.5465], ["Ga", 0.5008, 0.3355, 0.5473], ["Ga", 0.6643, 0.6657, 0.5475], ["Ga", 0.8328, 0.999, 0.5475], ["Ga", 0.6667, 0.1679, 0.5469], ["Ga", 0.8315, 0.4997, 0.5473], ["Ga", 0.9972, 0.8337, 0.547], ["Ga", 0.0003, 0.3332, 0.5471], ["N", 0.0, 0.5, 0.5331], ["N", 0.1667, 0.8333, 0.5331], ["N", 0.0, 0.0, 0.5331], ["N", 0.1667, 0.3333, 0.5331], ["N", 0.3333, 0.6667, 0.5331], ["N", 0.3333, 0.1667, 0.5331], ["N", 0.5, 0.5, 0.5331], ["N", 0.6667, 0.8333, 0.5331], ["N", 0.5, 0.0, 0.5331], ["N", 0.6667, 0.3333, 0.5331], ["N", 0.8333, 0.6667, 0.5331], ["N", 0.8333, 0.1667, 0.5331], ["Ga", 0.0, 0.5, 0.4911], ["Ga", 0.1667, 0.8333, 0.4911], ["Ga", 0.0, 0.0, 0.4911], ["Ga", 0.1667, 0.3333, 0.4911], ["Ga", 0.3333, 0.6667, 0.4911], ["Ga", 0.3333, 0.1667, 0.4911], ["Ga", 0.5, 0.5, 0.4911], ["Ga", 0.6667, 0.8333, 0.4911], ["Ga", 0.5, 0.0, 0.4911], ["Ga", 0.6667, 0.3333, 0.4911], ["Ga", 0.8333, 0.6667, 0.4911], ["Ga", 0.8333, 0.1667, 0.4911], ["N", 0.1667, 0.6667, 0.4773], ["N", 0.3333, 1.0, 0.4773], ["N", 0.1667, 0.1667, 0.4773], ["N", 0.3333, 0.5, 0.4773], ["N", 0.5, 0.8333, 0.4773], ["N", 0.5, 0.3333, 0.4773], ["N", 0.6667, 0.6667, 0.4773], ["N", 0.8333, 1.0, 0.4773], ["N", 0.6667, 0.1667, 0.4773], ["N", 0.8333, 0.5, 0.4773], ["N", 0.0, 0.8333, 0.4773], ["N", 1.0, 0.3333, 0.4773], ["Ga", 0.1667, 0.6667, 0.4353], ["Ga", 0.3333, 1.0, 0.4353], ["Ga", 0.1667, 0.1667, 0.4353], ["Ga", 0.3333, 0.5, 0.4353], ["Ga", 0.5, 0.8333, 0.4353], ["Ga", 0.5, 0.3333, 0.4353], ["Ga", 0.6667, 0.6667, 0.4353], ["Ga", 0.8333, 1.0, 0.4353], ["Ga", 0.6667, 0.1667, 0.4353], ["Ga", 0.8333, 0.5, 0.4353], ["Ga", 0.0, 0.8333, 0.4353], ["Ga", 1.0, 0.3333, 0.4353], ["N", 0.0, 0.5, 0.4216], ["N", 0.1667, 0.8333, 0.4216], ["N", 0.0, 0.0, 0.4216], ["N", 0.1667, 0.3333, 0.4216], ["N", 0.3333, 0.6667, 0.4216], ["N", 0.3333, 0.1667, 0.4216], ["N", 0.5, 0.5, 0.4216], ["N", 0.6667, 0.8333, 0.4216], ["N", 0.5, 0.0, 0.4216], ["N", 0.6667, 0.3333, 0.4216], ["N", 0.8333, 0.6667, 0.4216], ["N", 0.8333, 0.1667, 0.4216], ["Ga", 0.0, 0.5, 0.3795], ["Ga", 0.1667, 0.8333, 0.3795], ["Ga", 0.0, 0.0, 0.3795], ["Ga", 0.1667, 0.3333, 0.3795], ["Ga", 0.3333, 0.6667, 0.3795], ["Ga", 0.3333, 0.1667, 0.3795], ["Ga", 0.5, 0.5, 0.3795], ["Ga", 0.6667, 0.8333, 0.3795], ["Ga", 0.5, 0.0, 0.3795], ["Ga", 0.6667, 0.3333, 0.3795], ["Ga", 0.8333, 0.6667, 0.3795], ["Ga", 0.8333, 0.1667, 0.3795], ["N", 0.1667, 0.6667, 0.3658], ["N", 0.3333, 1.0, 0.3658], ["N", 0.1667, 0.1667, 0.3658], ["N", 0.3333, 0.5, 0.3658], ["N", 0.5, 0.8333, 0.3658], ["N", 0.5, 0.3333, 0.3658], ["N", 0.6667, 0.6667, 0.3658], ["N", 0.8333, 1.0, 0.3658], ["N", 0.6667, 0.1667, 0.3658], ["N", 0.8333, 0.5, 0.3658], ["N", 0.0, 0.8333, 0.3658], ["N", 1.0, 0.3333, 0.3658], ["H", 0.3333, 1.0, 0.3439], ["H", 0.1667, 0.1667, 0.3439], ["H", 0.3333, 0.5, 0.3439], ["H", 0.5, 0.8333, 0.3439], ["H", 0.6667, 0.6667, 0.3439], ["H", 0.6667, 0.1667, 0.3439], ["H", 0.8333, 0.5, 0.3439], ["H", 0.0, 0.8333, 0.3439], ["H", 1.0, 0.3333, 0.3439], ["Ga", 0.007, 0.4994, 0.998], ["Ga", 0.1704, 0.8321, 0.0009], ["Ga", 0.9986, 0.994, 0.9993], ["Ga", 0.1714, 0.3322, 0.0009], ["Ga", 0.3411, 0.6684, 0.0005], ["Ga", 0.3376, 0.1668, 0.0026], ["Ga", 0.5025, 0.5, 0.9987], ["Ga", 0.6716, 0.8369, 0.9987], ["Ga", 0.5085, 0.0017, 0.0001], ["Ga", 0.6715, 0.335, 0.0002], ["Ga", 0.837, 0.6648, 0.9988], ["Ga", 0.8357, 0.1672, 0.9994], ["N", 0.1712, 0.6652, 0.0141], ["N", 0.3386, 0.9995, 0.0137], ["N", 0.1663, 0.1616, 0.0134], ["N", 0.3371, 0.499, 0.0139], ["N", 0.5071, 0.8357, 0.0141], ["N", 0.5038, 0.3363, 0.0145], ["N", 0.6703, 0.6683, 0.0123], ["N", 0.8361, 0.0004, 0.0135], ["N", 0.6725, 0.1699, 0.0146], ["N", 0.841, 0.501, 0.0129], ["N", 0.0024, 0.8299, 0.0137], ["N", 0.0044, 0.3327, 0.0135], ["Ga", 0.1667, 0.6657, 0.0556], ["Ga", 0.3343, 0.9995, 0.0558], ["Ga", 0.1658, 0.1656, 0.0557], ["Ga", 0.3341, 0.5, 0.0557], ["Ga", 0.5013, 0.834, 0.0557], ["Ga", 0.5011, 0.3348, 0.056], ["Ga", 0.667, 0.6671, 0.0549], ["Ga", 0.8333, 0.0001, 0.0554], ["Ga", 0.6677, 0.1673, 0.0558], ["Ga", 0.8349, 0.5004, 0.0551], ["Ga", 0.9999, 0.8325, 0.0555], ["Ga", 0.0001, 0.3335, 0.0554], ["N", 0.0, 0.5, 0.0695], ["N", 0.1667, 0.8333, 0.0695], ["N", 0.0, 0.0, 0.0695], ["N", 0.1667, 0.3333, 0.0695], ["N", 0.3333, 0.6667, 0.0695], ["N", 0.3333, 0.1667, 0.0695], ["N", 0.5, 0.5, 0.0695], ["N", 0.6667, 0.8333, 0.0695], ["N", 0.5, 0.0, 0.0695], ["N", 0.6667, 0.3333, 0.0695], ["N", 0.8333, 0.6667, 0.0695], ["N", 0.8333, 0.1667, 0.0695], ["Ga", 0.0, 0.5, 0.1116], ["Ga", 0.1667, 0.8333, 0.1116], ["Ga", 0.0, 0.0, 0.1116], ["Ga", 0.1667, 0.3333, 0.1116], ["Ga", 0.3333, 0.6667, 0.1116], ["Ga", 0.3333, 0.1667, 0.1116], ["Ga", 0.5, 0.5, 0.1116], ["Ga", 0.6667, 0.8333, 0.1116], ["Ga", 0.5, 0.0, 0.1116], ["Ga", 0.6667, 0.3333, 0.1116], ["Ga", 0.8333, 0.6667, 0.1116], ["Ga", 0.8333, 0.1667, 0.1116], ["N", 0.1667, 0.6667, 0.1253], ["N", 0.3333, 1.0, 0.1253], ["N", 0.1667, 0.1667, 0.1253], ["N", 0.3333, 0.5, 0.1253], ["N", 0.5, 0.8333, 0.1253], ["N", 0.5, 0.3333, 0.1253], ["N", 0.6667, 0.6667, 0.1253], ["N", 0.8333, 1.0, 0.1253], ["N", 0.6667, 0.1667, 0.1253], ["N", 0.8333, 0.5, 0.1253], ["N", 0.0, 0.8333, 0.1253], ["N", 1.0, 0.3333, 0.1253], ["Ga", 0.1667, 0.6667, 0.1674], ["Ga", 0.3333, 1.0, 0.1674], ["Ga", 0.1667, 0.1667, 0.1674], ["Ga", 0.3333, 0.5, 0.1674], ["Ga", 0.5, 0.8333, 0.1674], ["Ga", 0.5, 0.3333, 0.1674], ["Ga", 0.6667, 0.6667, 0.1674], ["Ga", 0.8333, 1.0, 0.1674], ["Ga", 0.6667, 0.1667, 0.1674], ["Ga", 0.8333, 0.5, 0.1674], ["Ga", 0.0, 0.8333, 0.1674], ["Ga", 1.0, 0.3333, 0.1674], ["N", 0.0, 0.5, 0.1811], ["N", 0.1667, 0.8333, 0.1811], ["N", 0.0, 0.0, 0.1811], ["N", 0.1667, 0.3333, 0.1811], ["N", 0.3333, 0.6667, 0.1811], ["N", 0.3333, 0.1667, 0.1811], ["N", 0.5, 0.5, 0.1811], ["N", 0.6667, 0.8333, 0.1811], ["N", 0.5, 0.0, 0.1811], ["N", 0.6667, 0.3333, 0.1811], ["N", 0.8333, 0.6667, 0.1811], ["N", 0.8333, 0.1667, 0.1811], ["Ga", 0.0, 0.5, 0.2231], ["Ga", 0.1667, 0.8333, 0.2231], ["Ga", 0.0, 0.0, 0.2231], ["Ga", 0.1667, 0.3333, 0.2231], ["Ga", 0.3333, 0.6667, 0.2231], ["Ga", 0.3333, 0.1667, 0.2231], ["Ga", 0.5, 0.5, 0.2231], ["Ga", 0.6667, 0.8333, 0.2231], ["Ga", 0.5, 0.0, 0.2231], ["Ga", 0.6667, 0.3333, 0.2231], ["Ga", 0.8333, 0.6667, 0.2231], ["Ga", 0.8333, 0.1667, 0.2231], ["N", 0.1667, 0.6667, 0.2369], ["N", 0.3333, 1.0, 0.2369], ["N", 0.1667, 0.1667, 0.2369], ["N", 0.3333, 0.5, 0.2369], ["N", 0.5, 0.8333, 0.2369], ["N", 0.5, 0.3333, 0.2369], ["N", 0.6667, 0.6667, 0.2369], ["N", 0.8333, 1.0, 0.2369], ["N", 0.6667, 0.1667, 0.2369], ["N", 0.8333, 0.5, 0.2369], ["N", 0.0, 0.8333, 0.2369], ["N", 1.0, 0.3333, 0.2369], ["H", 0.3333, 1.0, 0.2588], ["H", 0.1667, 0.1667, 0.2588], ["H", 0.3333, 0.5, 0.2588], ["H", 0.5, 0.8333, 0.2588], ["H", 0.6667, 0.6667, 0.2588], ["H", 0.6667, 0.1667, 0.2588], ["H", 0.8333, 0.5, 0.2588], ["H", 0.0, 0.8333, 0.2588], ["H", 1.0, 0.3333, 0.2588], ["O", 0.6149, 0.9666, 0.6915], ["O", 0.7064, 0.4004, 0.7977], ["O", 0.3192, 0.1939, 0.6395], ["Nb", 0.4705, 0.2982, 0.6633], ["N", 0.6692, 0.6722, 0.9168], ["N", 0.8409, 0.351, 0.854], ["Ti", 0.6826, 0.41, 0.7605], ["Nb", 0.8569, 0.85, 0.929], ["N", 0.3675, 0.6309, 0.7939], ["Ti", 0.956, 0.4859, 0.678], ["O", 0.4913, 0.3526, 0.7025], ["N", 0.65, 0.3382, 0.9601], ["Nb", 0.5251, 0.1728, 0.9413], ["Nb", 0.3337, 0.3101, 0.7298], ["N", 0.358, 0.6816, 0.9601], ["O", 0.1801, 0.3743, 0.6426], ["O", 0.1827, 0.5246, 0.8585], ["Nb", 0.1988, 0.6755, 0.9434], ["Ti", 0.5528, 0.8294, 0.7858], ["Ti", 0.0249, 0.3581, 0.846], ["N", 0.2737, 0.4138, 0.756], ["O", 0.0886, 0.8217, 0.7423], ["O", 0.0587, 0.3817, 0.8078], ["Nb", 0.526, 0.0452, 0.7587], ["O", 0.8122, 0.6417, 0.9589], ["Nb", 0.3648, 0.9794, 0.8305], ["O", 0.1999, 0.192, 0.9132], ["N", 0.5458, 0.0303, 0.96], ["O", 0.589, 0.5526, 0.8086], ["O", 0.3042, 0.093, 0.8163], ["O", 0.6331, 0.4138, 0.8531], ["Ti", 0.8849, 0.9122, 0.8117], ["O", 0.4837, 0.6901, 0.6907], ["Nb", 0.8296, 0.4941, 0.8316], ["O", 0.1865, 0.8499, 0.8449], ["O", 0.9833, 0.8292, 0.9048], ["O", 0.3556, 0.02, 0.91], ["O", 0.2571, 0.1388, 0.75], ["O", 0.8127, 0.1566, 0.6403], ["O", 0.2042, 0.1676, 0.6972], ["O", 0.6513, 0.2383, 0.7493], ["O", 0.9646, 0.9441, 0.9613], ["N", 0.8568, 0.0022, 0.9098], ["O", 0.9057, 0.8788, 0.849], ["O", 0.4829, 0.107, 0.8609], ["Ti", 0.3444, 0.3172, 0.9407], ["Ti", 0.9904, 0.6765, 0.7704], ["Nb", 0.3407, 0.6562, 0.8768], ["N", 0.7547, 0.763, 0.7015], ["O", 0.7949, 0.6753, 0.6416], ["N", 0.4726, 0.3099, 0.9138], ["Ti", 0.6834, 0.3025, 0.8802], ["O", 0.6251, 0.3175, 0.6433], ["Nb", 0.6565, 0.6803, 0.6634], ["O", 0.1741, 0.8101, 0.9616], ["N", 0.491, 0.4987, 0.9568], ["O", 0.4189, 0.8426, 0.8595], ["O", 0.5026, 0.3944, 0.7561], ["O", 0.0269, 0.295, 0.9053], ["O", 0.3272, 0.361, 0.814], ["N", 0.8477, 0.1689, 0.9583], ["Nb", 0.1875, 0.5023, 0.779], ["Ti", 0.5077, 0.6742, 0.9355], ["O", 0.3438, 0.6722, 0.6418], ["O", 0.2312, 0.706, 0.9033], ["Ti", 0.0159, 0.3187, 0.9436], ["O", 0.7538, 0.4422, 0.9052], ["N", 0.6361, 0.8175, 0.6436], ["O", 0.9108, 0.108, 0.6934], ["O", 0.9777, 0.5847, 0.8065], ["Nb", 0.4655, 0.5353, 0.7774], ["O", 0.8985, 0.6015, 0.6909], ["Ti", 0.1865, 0.1795, 0.8287], ["O", 0.299, 0.4171, 0.7001], ["Ti", 0.4778, 0.9715, 0.8925], ["N", 0.0487, 0.2073, 0.8522], ["N", 0.0719, 0.8779, 0.6898], ["O", 0.3625, 0.9732, 0.7372], ["O", 0.9647, 0.4951, 0.6405], ["N", 0.6043, 0.9376, 0.7484], ["O", 0.1468, 0.049, 0.8686], ["Nb", 0.2707, 0.9402, 0.7009], ["N", 0.5737, 0.6915, 0.754], ["O", 0.3702, 0.5659, 0.9092], ["O", 0.9043, 0.645, 0.857], ["O", 0.3966, 0.0973, 0.6822], ["N", 0.4904, 0.4908, 0.6489], ["Ti", 0.698, 0.028, 0.9369], ["N", 0.7076, 0.8837, 0.8049], ["Nb", 0.2804, 0.5091, 0.6698], ["Ti", 0.3192, 0.1553, 0.8906], ["O", 0.1176, 0.5968, 0.7596], ["O", 0.3531, 0.1802, 0.9623], ["O", 0.0101, 0.0233, 0.6448], ["O", 0.3543, 0.2807, 0.8606], ["O", 0.6722, 0.85, 0.9574], ["Ti", 0.4797, 0.8433, 0.6633], ["N", 0.8341, 0.5841, 0.7472], ["O", 0.4935, 0.9757, 0.6399], ["O", 0.133, 0.5235, 0.6869], ["O", 0.4654, 0.5952, 0.8578], ["N", 0.9511, 0.8166, 0.7875], ["Ti", 0.6129, 0.7974, 0.7208], ["N", 0.6413, 0.1423, 0.9078], ["O", 0.8194, 0.3098, 0.6913], ["N", 0.0566, 0.0827, 0.7982], ["O", 0.3151, 0.8175, 0.6849], ["N", 0.0426, 0.4952, 0.9569], ["N", 0.4691, 0.9614, 0.7967], ["Nb", 0.7749, 0.1333, 0.6784], ["Ti", 0.0236, 0.8327, 0.8655], ["Nb", 0.6671, 0.5109, 0.9336], ["O", 0.9681, 0.9746, 0.7322], ["Nb", 0.4829, 0.453, 0.8416], ["O", 0.1736, 0.3187, 0.9603], ["Ti", 0.9072, 0.7333, 0.7148], ["Nb", 0.0734, 0.9841, 0.7632], ["O", 0.5256, 0.8531, 0.9109], ["Ti", 0.0287, 0.1362, 0.8909], ["Nb", 0.0358, 0.0288, 0.685]]}, "definitions": "The barrier for holes is the channel's valence edge less the insulator's, and that for electrons is the insulator's conduction edge less the channel's. By our own rule, the glass's valence edge passes over one filled level for every 20 anions, which in oxides usually puts it 0.2 to 0.7 eV under the highest, and with nitrogen can put it further. Its conduction edge passes over up to as many empty levels that are spread over fewer than ten atoms.", "run_times": ["r²SCAN and HSE06 on the channel's crystal (4 atoms): 11 s on 16 vCPUs (Intel Xeon).", "melt, quench and vibrations of the glass with PET-MAD, 6 runs (106 atoms): 2,206 to 2,935 s each on 4 vCPUs (AMD EPYC).", "r²SCAN relaxation of the glass in the DFT code, with no result: 943 s on 16 vCPUs (Intel Xeon).", "r²SCAN relaxation of the glass in the DFT code, 5 runs (106 atoms): 494 to 1,170 s each on 16 vCPUs (Intel Xeon).", "levels of the glass in the DFT code, once with HSE06 and twice with dielectric-dependent PBE0, 5 runs (106 atoms): 465 to 590 s each on 16 vCPUs (Intel Xeon).", "melt and quench of the insulator on the channel with PET-MAD, 10 runs (288 atoms): 866 to 2,618 s each on 16 vCPUs (AMD EPYC, Intel Xeon).", "r²SCAN relaxation of the stack in the DFT code, 10 runs (378 atoms): 513 to 1,168 s each on 16 vCPUs (Intel Xeon)."]}